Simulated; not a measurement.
{"formula": "YScO3", "space_group": "P6_3cm", "property": "point defect", "of": {"defect": "interstitial H"}, "method": {"name": "DD-RSH-CAM supercell at one k-point, with the atoms held where r²SCAN left them after a search in PBEsol, and corrected for its size", "program": "VASP 6.6.1, with our DFT code for the band gap and the permittivities, and pydefect 0.10.1 for the correction", "known_error": "Hydrogen's levels were 0.13 eV from measured ones on average in eight semiconductors, though in wide gaps it came out deep where a shallow state is also seen."}, "notes": ["Charges from +1 to −1 were calculated, in a supercell of 90 atoms whose images lie 10.7 Å apart. There, at one mean-value k-point, away from Γ, VASP relaxed eleven defect structures with PBEsol, and then, with r²SCAN, the best at each charge that the defect held. A relaxation stops, often at its first step in the second functional, once it is predicted to gain under 4 meV more in the first or 8 meV in the second, and that gain is counted. One that runs out of steps may have up to 50 meV left. The size correction (after Kumagai and Oba) uses a static permittivity of 13.2 to 19.0 by axis.", "Only its likeliest places were calculated, so a lower one may have been missed. Only the nearest neighbours are listed, so longer bonds may be left out.", "In our tests on nine oxides of Zn, Cd or main-group metals, DD-RSH-CAM's gap was always wider than the measured one, by 0.7 eV on average. So this gap may be too wide, and levels may lie nearer one edge or both than is given.", "The remaining notes are on the crystal's structure and ground state.", "The gap in r²SCAN is typically 20 to 30% too narrow, by our tests."], "caution": "Some of these results are doubtful; see the notes after them.", "values": {"host_band_gap_eV": 6.45, "stable_charges": null, "transition_levels": [{"charges": "+1/-1", "above_valence_band_eV": null, "below_conduction_band_eV": null}]}, "structure": {"cell": {"a": 6.168, "c": 12.178}, "sites": [["Y", "2a", 0, 0, 0], ["Y", "4b", "1/3", "2/3", 0.0382], ["Sc", "6c", 0.3337, 0, 0.2726], ["O", "2a", 0, 0, 0.2979], ["O", "4b", "1/3", "2/3", 0.2532], ["O", "6c", 0.3081, 0, 0.105], ["O", "6c", 0.3588, 0, 0.4392]], "relaxed_in": "r²SCAN", "starting_structure": "a calculated one from the Materials Project"}, "ground_state": {"method": "r²SCAN", "program": "our DFT code", "energy_above_hull_meV_per_atom": 24, "magnetic_order": "none"}, "notes_on_the_results": {"notes": ["VASP then ran DD-RSH-CAM on two of the defect's structures and on the perfect cell, with the atoms held. Those are the states that were stable in r²SCAN or might become so, and the hybrid hasn't tested any other charge. The valence-band top is the perfect cell's highest level, moved by r²SCAN's step from its k-point to the true top, and the gap of 6.4 eV is DD-RSH-CAM's by our DFT code. DD-RSH-CAM's share of exact exchange falls from 100% at short range to 25% at long range, which is the inverse of the crystal's electronic permittivity, and is half way between at 0.3 Å.", "As the Fermi level rises through the gap, the defect's charge seems to go from +1 to −1. (+1/−1) isn't settled: at a charge of 0, the search for a trapped electron found only one that has at most a quarter of its orbital on any one atom, and whose depth this method can't give. Such a carrier can still be a small polaron that one atom shares with its neighbours. By r²SCAN or r²SCAN+rVV10, with the self-interaction taken out, most that we examined had over two thirds of their orbital on seven atoms. Whatever that state's energy, the charges +1 and −1 cross 4.20 eV above the valence-band top and 2.25 eV below the conduction-band bottom, so the donor level is at least that deep. The charge of −1 may not be stable at all, since the state at a charge of 0 may lie lower.", "Counting from the valence-band top, the study from r²SCAN's energies, in HSE06's gap of 4.9 eV, has (+1/−1) unsettled at 3.08 eV.", "At a charge of +1, it has 1 O at 0.97 Å. At a charge of −1, it has 3 Sc at 1.94 Å and 3 O at 2.22 to 2.26 Å.", "The remaining notes are on the crystal's structure and ground state.", "Another structure of this formula, one from the Materials Project in space group Pnma, lies 9 meV per atom below the crystal."]}, "run_times": {"this_property": ["Our DFT code, r²SCAN DFPT permittivity and Born charges with their ground state (30 atoms, 32 k-points, further k-points of its own for the field's response): 19 s on 16 vCPUs (AMD EPYC).", "Our DFT code, RPA@r²SCAN dielectric matrix at one q-point with its ground state (30 atoms, 4 k-points, 1,674 empty bands, 150 eV screening cutoff): 69 s on 16 vCPUs (AMD EPYC).", "Our DFT code, DD-RSH-CAM single point (30 atoms, 18 k-points): 83 s on 16 vCPUs (AMD EPYC).", "Our DFT code, DD-RSH-CAM's screened stand-in single point with band energies (30 atoms, 18 k-points, bands at 1 k-point): 2.1 min on 16 vCPUs (AMD EPYC).", "Our DFT code, r²SCAN single point (30 atoms, 32 k-points): 16 s on 4 vCPUs (AMD EPYC).", "Our DFT code, HSE06 single point with band energies (30 atoms, 18 k-points, bands at 1 k-point): 80 s on 16 vCPUs (AMD EPYC).", "Our DFT code, r²SCAN single point with band energies (30 atoms, 75 k-points, bands at 4 k-points): 20 s on 4 vCPUs (AMD EPYC).", "Our DFT code, r²SCAN DFPT Γ-point phonons, permittivity and Born charges with their ground state (30 atoms, 32 k-points, further k-points of its own for the field's response): 98 s on 16 vCPUs (AMD EPYC).", "pydefect, finite-size charge corrections, 17 runs: 2 to 3 s each on 4 vCPUs, summing to 44 s.", "Its runs, timed or not, include those on the perfect crystal, and the semilocal search for the defect's structures."]}}